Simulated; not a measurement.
{"formula": "PdPtAg2", "space_group": "R3m", "property": "relaxed structure and formation energy", "method": {"name": "r²SCAN", "program": "dft", "known_error": "On alloys and other crystals with few anions or none in our tests, it missed measured formation enthalpies by 0.05 eV per atom and volumes by 1.5% on average. Its competing phases and elements may have used any of our builds. Put on one zero, their energies agreed within 0.13 meV per atom in nine of ten, but about one magnetic run in fifty ended in another state."}, "notes": ["A learned potential took the relaxation's first steps, and DFT finished it. No distortion of lower symmetry was looked for, except any that an order of spins or orbitals brings, so the crystal may be unstable against one.", "The values with spin–orbit coupling rest on a further run, with no atom moved. All the others leave it out.", "The hull is built from a list of measured and predicted phases of these elements, in the same method. Most of those were relaxed by a learned potential and then loosely by DFT, which in a few left the potential's cell as it was.", "In our tests the cohesive energies of 22 transition metals missed by 0.4 eV per atom on average, and a compound carries its elements' errors in proportion.", "The states at the Fermi level are averaged over about 0.1 eV.", "A label such as Ag1 counts that element's sites, in the structure's order.", "The formation energy is relative to fcc Pd (ferromagnetic in r²SCAN, unlike the real metal; the moments lower that metal by about 10 meV per Pd atom), fcc Pt and fcc Ag.", "Our list of phases has no other structure of this formula, so none was compared."], "structure": {"cell": {"a": 2.8, "c": 28.244}, "sites": [["Pd", "3a", 0, 0, 0], ["Pt", "3a", 0, 0, 0.167], ["Ag", "3a", 0, 0, 0.4157], ["Ag", "3a", 0, 0, 0.5846]], "relaxed_in": "r²SCAN", "before_relaxation": {"source": "a calculated one from the Alexandria database", "space_group": "R3m", "cell": {"a": 2.826, "c": 28.6}, "sites": [["Pd", "3a", 0, 0, 0], ["Pt", "3a", 0, 0, 0.167], ["Ag", "3a", 0, 0, 0.4159], ["Ag", "3a", 0, 0, 0.5844]]}}, "values": {"formation_energy_eV_per_atom": -0.072, "energy_above_hull_meV_per_atom": 7, "cohesive_energy_eV_per_atom": 3.95, "band_gap_eV": 0.0, "states_at_fermi_level_per_eV_per_atom": 0.42, "unenhanced_sommerfeld_coefficient_mJ_per_K2_per_mol_of_atoms": 1.0, "density_g_per_cm3": 13.43, "volume_Å3_per_atom": 15.98, "magnetic_order": "none", "formation_energy_with_spin_orbit_eV_per_atom": -0.064, "band_gap_with_spin_orbit_eV": 0.0, "states_at_fermi_level_with_spin_orbit_per_eV_per_atom": 0.44, "dimensions_of_bonding": 3, "is_polar": true, "nearest_neighbours_Å": {"Ag–Ag": 2.8, "Pd–Pd": 2.8, "Pt–Pt": 2.8}, "neighbours": {"Pd": "6 Pd at 2.80 Å and 6 Ag at 2.83 Å [cuboctahedron]", "Pt": "6 Pt at 2.80 Å and 6 Ag at 2.88 Å [anticuboctahedron]", "Ag1": "6 Ag at 2.80 Å, 3 Pd at 2.83 Å and 3 Pt at 2.88 Å [anticuboctahedron]", "Ag2": "6 Ag at 2.80 Å, 3 Pd at 2.83 Å and 3 Pt at 2.88 Å [cuboctahedron]"}, "lowest_mixture_of_other_formulas": [{"formula": "PdAg", "space_group": "R-3m", "share_of_atoms": 0.5, "formation_energy_eV_per_atom": -0.076, "structure_is_from": "the Materials Project"}, {"formula": "PtAg", "space_group": "R-3m", "share_of_atoms": 0.5, "formation_energy_eV_per_atom": -0.082, "structure_is_from": "the Materials Project"}], "energy_above_that_mixture_meV_per_atom": 7}, "notes_on_the_results": {"notes": ["No lower state came from starting with parallel or opposed spins. The first, coarse run had moments, which died in the relaxation."]}, "run_times": {"relaxation_and_ground_state": ["The learned potential PET-MAD, first guess at the structure, which DFT may not use (4 atoms): 8 s on 4 vCPUs (AMD EPYC).", "r²SCAN single point, 8 runs: from 8 s (4 atoms, 675 k-points, light settings) to 30 s (8 atoms, 361 k-points, spin-polarised, light settings) on 4 vCPUs, summing to 1.8 min.", "r²SCAN single point, 2 runs (8 atoms, 392 k-points, spin-polarised, light settings): 14 to 16 s each on 16 vCPUs.", "r²SCAN relaxation, 2 runs (4 atoms, 675 k-points, spin-polarised, 5 steps): 27 to 28 s each on 4 vCPUs (Intel Xeon).", "r²SCAN relaxation (4 atoms, 3,456 k-points, 6 steps): 14 s on 16 vCPUs (AMD EPYC).", "r²SCAN single point with band energies (4 atoms, 784 k-points, bands at 338 k-points): 27 s on 4 vCPUs (Intel Xeon).", "r²SCAN single point with density of states (4 atoms, 2,000 k-points): 16 s on 4 vCPUs (AMD EPYC).", "r²SCAN+SOC single point with density of states (4 atoms, 2,000 k-points): 23 s on 16 vCPUs (AMD EPYC).", "Together these used 32 vCPU-minutes."]}}